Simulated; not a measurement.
{"formula": "Sr2Ag6Ga3", "space_group": "R-3c", "property": "electric field gradients and quadrupole couplings", "method": {"name": "r²SCAN", "program": "dft", "known_error": "In our tests on 74 crystals, 83 quadrupole couplings of various elements lay typically 10% from the measured ones, and within 25% four times in five, though small ones can be far off."}, "notes": ["The gradients are for atoms at rest. Vzz is the tensor's principal value of largest size. A coupling is the size of eQVzz/h, for the isotope's tabulated quadrupole moment Q (Stone, IAEA, INDC(NDS)-0833, 2021)."], "caution": "Some of these results are doubtful; see the notes after them.", "structure": {"cell": {"a": 8.453, "c": 22.459}, "sites": [["Sr", "12c", 0, 0, 0.0904], ["Ag", "36f", 0.0177, 0.3727, 0.3477], ["Ga", "18e", 0.1897, 0, 0.25]], "relaxed_in": "r²SCAN", "starting_structure": "a guess, made by putting other elements into another crystal's structure, and relaxing or resizing it with learned potentials"}, "values": {"sites": {"Sr": {"Vzz_1e21_V_per_m2": 1.8, "asymmetry": 0.0, "isotope": "87Sr", "quadrupole_coupling_size_MHz": 13.3, "highest_NQR_line_MHz": 2.22}, "Ag": {"Vzz_1e21_V_per_m2": 10.4, "asymmetry": 0.72}, "Ga": {"Vzz_1e21_V_per_m2": -3.34, "asymmetry": 0.62, "Vzz_axis": "at 44° to its shortest bond (to Ag)", "isotope": "69Ga", "quadrupole_coupling_size_MHz": 13.8, "highest_NQR_line_MHz": 7.32}}}, "ground_state": {"method": "r²SCAN", "program": "dft", "energy_above_hull_meV_per_atom": 15, "magnetic_order": "none"}, "notes_on_the_results": {"notes": ["By Löwdin's projections, Ga's p orbital along the axis of Vzz holds 0.97 electrons, and the two across it 0.85 each on average. These counts move charge from anions to cations, so they compare only between sites with like neighbours, and to about 0.03 electron. In our tests an imbalance of under 0.2 electron followed the gradient poorly.", "At Sr and Ag, a coarser mesh of k-points may change the gradient by up to a quarter, or by 0.04 × 10²¹ V/m² where it is small."]}, "run_times": {"this_property": ["r²SCAN single point with electric field gradients, 2 runs (22 atoms): 17 s (6×6×6 k-mesh) and 29 s (432 k-points) on 16 vCPUs (Intel Xeon).", "r²SCAN single point (22 atoms, 6×6×6 k-mesh): 26 s on 16 vCPUs (Intel Xeon).", "Together these used 19 vCPU-minutes."]}}